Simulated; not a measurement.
{"formula": "Hf2Co17", "space_group": "R-3m", "property": "relaxed structure and formation energy", "method": {"name": "r²SCAN", "program": "dft", "known_error": "On magnetic metals in our tests, it missed measured formation enthalpies by 0.08 eV per atom and volumes by 2% on average. Its competing phases and elements may have used any of our builds. Put on one zero, their energies agreed within 0.13 meV per atom in nine of ten, but about one magnetic run in fifty ended in another state."}, "notes": ["A learned potential took the relaxation's first steps, and DFT finished it. No distortion of lower symmetry was looked for, except any that an order of spins or orbitals brings, so the crystal may be unstable against one.", "The values with spin–orbit coupling rest on a further run, with no atom moved and the spins started along c. All the others leave it out.", "The hull is built from a list of measured and predicted phases of these elements, in the same method. Most of those were relaxed by a learned potential and then loosely by DFT, which in a few left the potential's cell as it was.", "In our tests the cohesive energies of 22 transition metals missed by 0.4 eV per atom on average, and a compound carries its elements' errors in proportion.", "The states at the Fermi level are averaged over about 0.1 eV.", "A label such as Co1 counts that element's sites, in the structure's order.", "The formation energy is relative to hcp Hf and ferromagnetic fcc Co (lower in r²SCAN than its usual form).", "Our list of phases has no other structure of this formula, so none was compared.", "r²SCAN puts the magnetic metals Cr, Fe and Co too low in energy beside many of their compounds, so one that has been made can seem unstable, most of all where that element is among its competing phases. In our tests, the formation energies of CoSb, Co₂P, Zr₂Co, HfCo₂, FeGe, FeSi and Cr₃Si lay about 0.1 to 0.2 eV per atom above measured ones, but those of Pt's alloys with Cr or Fe (CrPt₃, FePt, FePt₃ and Fe₃Pt) lay about as far below.", "r²SCAN can give a metal moments that are too large, or that the real one lacks, and can choose the wrong order."], "structure": {"cell": {"a": 8.095, "c": 12.004}, "sites": [["Hf", "6c", 0, 0, 0.3405], ["Co", "6c", 0, 0, 0.0959], ["Co", "9d", 0.5, 0, 0.5], ["Co", "18f", 0.3033, 0, 0], ["Co", "18h", 0.1654, 0.8346, 0.4883]], "relaxed_in": "r²SCAN", "before_relaxation": {"source": "a calculated one from the Alexandria database", "space_group": "R-3m", "cell": {"a": 8.146, "c": 11.944}, "sites": [["Hf", "6c", 0, 0, 0.3418], ["Co", "6c", 0, 0, 0.0996], ["Co", "9d", 0.5, 0, 0.5], ["Co", "18f", 0.2951, 0, 0], ["Co", "18h", 0.1651, 0.8349, 0.4835]]}}, "values": {"formation_energy_eV_per_atom": -0.068, "energy_above_hull_meV_per_atom": 39, "cohesive_energy_eV_per_atom": 4.97, "band_gap_eV": 0.0, "states_at_fermi_level_per_eV_per_atom": 0.7, "unenhanced_sommerfeld_coefficient_mJ_per_K2_per_mol_of_atoms": 1.65, "density_g_per_cm3": 9.94, "volume_Å3_per_atom": 11.95, "magnetic_order": "ferromagnetic", "kind_of_order_is_decided_in_this_method": true, "net_moment_μB_per_formula_unit": 27.58, "formation_energy_with_spin_orbit_eV_per_atom": -0.068, "band_gap_with_spin_orbit_eV": 0.0, "states_at_fermi_level_with_spin_orbit_per_eV_per_atom": 0.7, "dimensions_of_bonding": 3, "is_polar": false, "nearest_neighbours_Å": {"Co–Co": 2.3, "Hf–Co": 2.83}, "neighbours": {"Hf": "19 Co at 2.83 to 3.13 Å", "Co1": "13 Co at 2.30 to 2.71 Å and 1 Hf at 2.94 Å", "Co2": "10 Co (4 at 2.35, 4 at 2.36 and 2 at 2.49 Å) and 2 Hf at 3.13 Å [icosahedron]", "Co3": "10 Co at 2.36 to 2.71 Å and 2 Hf at 2.83 Å", "Co4": "9 Co at 2.34 to 2.55 Å and 3 Hf (1 at 2.92, 1 at 3.05 and 1 at 3.10 Å) [distorted icosahedron]"}, "shortest_distances_of_other_pairs_Å": {"Hf–Hf": 3.83}, "lowest_mixture_of_other_formulas": [{"formula": "Hf6Co23", "space_group": "Fm-3m", "share_of_atoms": 0.509, "formation_energy_eV_per_atom": -0.211, "structure_is_from": "the Materials Project"}, {"formula": "Co", "share_of_atoms": 0.491}], "energy_above_that_mixture_meV_per_atom": 39}, "notes_on_the_results": {"notes": ["The relaxed crystal is itself among the listed phases, one from Alexandria."]}, "run_times": {"relaxation_and_ground_state": ["The learned potential PET-OMat, first guess at the structure, which DFT may not use (19 atoms): 9 s on 4 vCPUs (AMD EPYC).", "r²SCAN single point, 2 runs (19 atoms, spin-polarised): 78 s (50 k-points) and 1.7 min (200 k-points, light settings) on 4 vCPUs (Intel Xeon).", "r²SCAN relaxation (19 atoms, 175 k-points, spin-polarised, 9 steps): 65 s on 4 vCPUs (AMD EPYC 9R05).", "r²SCAN relaxation, 2 runs (spin-polarised): 5 s (19 atoms, 175 k-points, 6 steps) and 8 s (38 atoms, 108 k-points, 7 steps) on one H100 GPU.", "r²SCAN single point, 13 runs: from 24 s (19 atoms, 200 k-points, spin-polarised, light settings) to 7.9 min (38 atoms, 100 k-points, spin-polarised, light settings) on 4 vCPUs, summing to 21 min.", "r²SCAN single point, 3 runs (spin-polarised): from 17 s (19 atoms, 200 k-points, light settings) to 77 s (38 atoms, 200 k-points) on 16 vCPUs (Intel Xeon), summing to 2.4 min.", "r²SCAN single point (19 atoms, 200 k-points, spin-polarised, light settings): 10 s on one H100 GPU.", "r²SCAN single point with band energies (19 atoms, 400 k-points, bands at 110 k-points, spin-polarised): 46 s on 16 vCPUs (AMD EPYC).", "r²SCAN single point with density of states (19 atoms, 108 k-points, 864-point k-mesh for the density of states, spin-polarised): 2.8 min on 4 vCPUs (Intel Xeon Platinum 8375C).", "r²SCAN+SOC single point with density of states (19 atoms, 108 k-points, 864-point k-mesh for the density of states): 2.6 min on 16 vCPUs (Intel Xeon).", "Together these used 3.4 vCPU-hours and 23 s of an H100."]}}